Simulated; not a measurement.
{"formula": "Nd4Si3S12", "space_group": "R3c", "property": "lattice thermal conductivity", "of": {"temperature_K": 300}, "method": {"name": "the phonons' Boltzmann equation with three-phonon, four-phonon and isotope scattering, and wave-like tunnelling between branches, on forces from r²SCAN", "program": "Our DFT code, phono3py 4.13 and FourPhonon 1.3, with our own scripts for the force constants", "known_error": "In our test of r²SCAN near 300 K on 44 crystals that are bonded in three dimensions, it lay typically 13% above single crystals' measured values and 50% above polycrystals', and one in ten was off by a factor of 2."}, "notes": ["The crystal is taken as perfectly ordered, and any mixing of its elements on one kind of site, as in a solid solution, would usually lower the conductivity, and greatly if their masses differ widely.", "The conductivity is a mean over directions, for the perfect lattice as it is at 0 K, whether or not that survives to this temperature.", "The force constants were fitted to the forces in 48 randomly displaced supercells, with Born charges found by perturbation theory in our DFT code with r²SCAN.", "The strongest bonds set the cubic forces' share, which says little of a loosely held atom.", "The carriers' medians are weighted by the heat that each mode carries, and that of the free path needn't be the product of the other two. These medians follow whichever modes still carry the heat, so more scattering can raise them.", "The carriers' speed along a direction is only its part that way, and the figures that name no direction are of the mean.", "Branches are counted from the lowest at each wavevector.", "The phonons' mesh has 135 wavevectors, and a listed mode's share of the heat is that of all its equivalent wavevectors together. The modes nearest Γ also stand for the longer waves that the mesh misses, so their shares, and those of the lowest frequencies, depend on the mesh. The four-phonon rates are sampled at random, so the lifetime and share of a mode that is scattered mostly that way can be far off.", "Tunnelling between branches is in the conductivity, and is left out of the shares of the heat and of the medians.", "The 4f levels of Nd, which scatter phonons and hold heat in a real crystal, are left out.", "An element's sites are numbered in the order in which the structure lists them.", "Wavevectors q are in the reciprocal axes of the conventional cell. After ≡ comes the shortest equivalent one.", "Our tests of these vibrations against measurement had no crystal with a partly filled 4f shell in the core.", "The remaining notes are on the crystal's structure and ground state.", "A real form can lie above another if it is made at high pressure or temperature. DFT can also misrank two forms, as r²SCAN puts rutile above anatase, and hcp Co above bcc.", "Nd is calculated as trivalent, with its 4f electrons held in the core, so their moment and levels are left out. Its PAW file is pslibrary's, regenerated with an added f projector that was set by agreement with VASP.", "The gap in r²SCAN is usually too narrow, but the 4f levels that are left out, above all Pr's and Tb's, can really lie inside a wide gap, and make the real one narrower still."], "structure": {"cell": {"a": 19.219, "c": 7.961}, "sites": [["Nd", "6a", 0, 0, 0], ["Nd", "18b", 0.0039, 0.2325, 0.2097], ["Si", "18b", 0.1476, 0.4674, 0.325], ["S", "18b", 0.0657, 0.3991, 0.5182], ["S", "18b", 0.0838, 0.2018, 0.5083], ["S", "18b", 0.1254, 0.0609, 0.7496], ["S", "18b", 0.1531, 0.3809, 0.1698]], "relaxed_in": "r²SCAN", "starting_structure": "a calculated one from the Materials Project"}, "values": {"conductivity_W_per_m_K": 0.54, "conductivity_by_axis_W_per_m_K": {"a": 0.37, "b": 0.37, "c": 0.87}, "isotopically_pure_conductivity_W_per_m_K": 0.54, "conductivity_in_100_nm_grains_W_per_m_K": 0.5, "conductivity_by_axis_within_one_100_nm_grain_W_per_m_K": {"a": 0.37, "b": 0.37, "c": 0.76}, "frequency_below_which_heat_is_carried_in_100_nm_grains_cm-1": {"50%": 42, "90%": 141}, "percent_of_heat_by_the_lowest_three_branches_in_100_nm_grains": 42, "lattice_thermal_diffusivity_mm2_per_s": 0.33, "isochoric_heat_capacity_MJ_per_m3_K": 1.62, "heat_carriers": {"median_free_path_nm": 4.7, "median_speed_km_per_s": 1.6, "median_lifetime_ps": 3.1, "percent_of_heat_capacity_that_carries_half_the_heat": 1.0}, "heat_carriers_along_the_best_direction": {"median_speed_km_per_s": 1.5, "median_lifetime_ps": 3.2, "percent_of_heat_capacity_that_carries_half_the_heat": 0.49}, "heat_carriers_along_the_worst_direction": {"median_speed_km_per_s": 0.7, "median_lifetime_ps": 2.3, "percent_of_heat_capacity_that_carries_half_the_heat": 0.87}, "frequency_below_which_heat_is_carried_cm-1": {"50%": 42, "90%": 132}, "percent_of_heat_by_frequency_cm-1": {"0 to 25": 15, "25 to 50": 54, "50 to 75": 10, "75 to 100": 7, "100 to 125": 3, "125 to 150": 2, "150 to 175": 1, "175 to 200": 1, "200 to 225": 1, "225 to 250": 1, "over 250": 4}, "percent_of_heat_by_branch": {"1": 17, "2": 18, "3": 6, "4": 5, "5": 20, "6": 2, "7 to 114": 32}, "modes_that_carry_the_most_heat": [{"branch": 5, "at": "q = (0, 0, 1/5)", "equivalent_wavevectors": 2, "frequency_cm-1": 42, "speed_km_per_s": 4.7, "lifetime_ps": 12, "percent_of_heat": 13.9}, {"branch": 2, "at": "q = (0, 1/3, 1/5)", "equivalent_wavevectors": 6, "frequency_cm-1": 27, "speed_km_per_s": 2.4, "lifetime_ps": 6.5, "percent_of_heat": 4.3}, {"branch": 2, "at": "q = (0, 0, 1/5)", "equivalent_wavevectors": 2, "frequency_cm-1": 21, "speed_km_per_s": 2.4, "lifetime_ps": 12, "percent_of_heat": 3.6}, {"branch": 1, "at": "q = (0, 0, 1/5)", "equivalent_wavevectors": 2, "frequency_cm-1": 21, "speed_km_per_s": 2.4, "lifetime_ps": 12, "percent_of_heat": 3.6}, {"branch": 1, "at": "q = (1/3, 0, 1/5)", "equivalent_wavevectors": 6, "frequency_cm-1": 23, "speed_km_per_s": 2.4, "lifetime_ps": 5.1, "percent_of_heat": 3.6}, {"branch": 1, "at": "q = (0, 1/3, 1/5)", "equivalent_wavevectors": 6, "frequency_cm-1": 25, "speed_km_per_s": 2.0, "lifetime_ps": 5.4, "percent_of_heat": 2.7}, {"branch": 2, "at": "q = (1/3, 0, 1/5)", "equivalent_wavevectors": 6, "frequency_cm-1": 27, "speed_km_per_s": 1.8, "lifetime_ps": 6.6, "percent_of_heat": 2.4}, {"branch": 5, "at": "q = (1/3, 0, 0)", "equivalent_wavevectors": 6, "frequency_cm-1": 32, "speed_km_per_s": 2.3, "lifetime_ps": 4.9, "percent_of_heat": 2.0}], "heat_capacity_weighted_anharmonic_linewidth_percent_of_frequency": 3.5, "cubic_forces_at_classical_thermal_displacements_percent_of_harmonic": 16, "four_phonon_percent_of_heat_carrying_phonons_scattering": 21, "tunnelling_percent_of_conductivity": 42}, "ground_state": {"method": "r²SCAN", "program": "our DFT code", "energy_above_hull_meV_per_atom": 15, "magnetic_order_without_4f_moments": "none"}, "notes_on_the_results": {"notes": ["The conductivity would be 29% higher without four-phonon scattering, and 1% lower in the relaxation-time approximation.", "Our own correction for the longest sound waves, which phono3py's mesh samples poorly, gives 11% of the conductivity.", "The grains' walls are taken to scatter every phonon. The conductivity in grains includes 0.23 W/(m K) of tunnelling, which was calculated again with the walls' scattering added to the modes' widths. The values by axis within one grain include tunnelling.", "Tunnelling isn't calculated again for the mean values without four-phonon scattering and with one isotope of each element, but is held at 0.23 W/(m K).", "By the fitted force constants, the lowest optical mode at Γ is 22 cm⁻¹, with 75% of its kinetic energy on Nd (73% on Nd2) and 22% on S; and the lowest mode of the waves that double the cell, at q = (0, 1/2, 1) ≡ (1/2, 1/2, 0), is 26 cm⁻¹, with 76% of its kinetic energy on Nd (71% on Nd2) and 21% on S. Under 40 cm⁻¹ the fit can be off by tens of cm⁻¹, and can hide a weak instability. A mode can be low because its atoms are heavy, so these shares needn't show which atom is held most loosely.", "A separate calculation of its harmonic spectrum, by frozen waves, found no imaginary mode at its own wavevectors.", "The remaining notes are on the crystal's structure and ground state.", "The crystal lies 15 meV per atom above another structure of this formula, one built by analogy with a form of Gd₄Si₃S₁₂, in space group P2_1/c."]}, "run_times": {"this_property": ["Drawing of randomly displaced supercells: 4 s on 4 vCPUs (AMD EPYC).", "Our DFT code, r²SCAN single point, 52 runs: from 12 s (114 atoms, 2 k-points) to 2.1 min (190 atoms, 2×2×2 k-mesh) on 16 vCPUs, summing to 31 min.", "Our DFT code, r²SCAN DFPT permittivity and Born charges with their ground state (38 atoms, 28 k-points, 192-point k-mesh for the field's response in a reduced basis): 18 min on 16 vCPUs (AMD EPYC).", "phono3py and FourPhonon, phonon Boltzmann transport with three-phonon scattering and randomly sampled four-phonon processes, after a fit of force constants to given forces (38 atoms, 135 three-phonon q-points): 10 min on 16 vCPUs (AMD EPYC).", "Together these used 16 vCPU-hours."]}}